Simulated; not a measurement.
{"formula": "Ba2RhPtGa", "space_group": "P4/nmm", "property": "plasma frequency and Fermi velocity", "method": {"name": "r²SCAN", "program": "The DFT code and BoltzTraP2 26.3.1", "known_error": "In our tests on 28 metals, its plasma frequencies missed the measured ones by 13% in the median and were mostly too high, most of all in the magnets Fe and FeSn, at 1.7 and 2.6 times the measured."}, "notes": ["BoltzTraP2 interpolated the bands from 198 irreducible k-points. The sums over the Fermi surface are at 300 K, without spin–orbit coupling. The plasma frequency is Drude's, unscreened. All electrons are taken to have one mean free path λ, which isn't calculated. Correlations that make electrons heavier are left out."], "structure": {"origin_choice": 2, "cell": {"a": 4.478, "c": 14.696}, "sites": [["Ba", "2c", 0.25, 0.25, 0.1727], ["Ba", "2c", 0.25, 0.25, 0.6021], ["Rh", "2a", 0.75, 0.25, 0], ["Pt", "2c", 0.25, 0.25, 0.3844], ["Ga", "2c", 0.25, 0.25, 0.9255]], "relaxed_in": "r²SCAN", "starting_structure": "a calculated one from the Alexandria database"}, "values": {"plasma_frequency_eV": 2.22, "rms_fermi_velocity_1e5_m_per_s": 3.17, "resistivity_times_mean_free_path_1e-16_ohm_m2": 39.9, "lowest_plasma_frequency_eV": 1.18, "highest_plasma_frequency_eV": 2.58, "resistivity_times_mean_free_path_along_best_axis_1e-16_ohm_m2": 32.9, "resistivity_times_mean_free_path_along_worst_axis_1e-16_ohm_m2": 69.2}, "ground_state": {"method": "r²SCAN", "program": "dft", "energy_above_hull_meV_per_atom": 36, "magnetic_order": "none"}, "notes_on_the_results": {"notes": ["The plasma frequency is 2.58 eV in the ab plane and 1.18 along c, with a root mean square of 2.22. On their own k-mesh, these sums have 0.55 states per eV and atom at the Fermi level.", "The resistivity times λ is 32.9 × 10⁻¹⁶ Ω m² in the ab plane and 69.2 along c, with a harmonic mean of 39.9."]}, "run_times": {"this_property": ["r²SCAN single point with band energies (10 atoms, 144 k-points, bands at 40 k-points): 22 s on 4 vCPUs (AMD EPYC).", "r²SCAN single point with band energies, 4 runs (10 atoms, 144 k-points): from 11 s (bands at 84 k-points) to 29 s (bands at 320 k-points) on 16 vCPUs (AMD EPYC), summing to 78 s.", "BoltzTraP2, band interpolation and Boltzmann transport, 3 runs (10 atoms, 5 bands): from 3 s (40 irreducible k-points) to 3 s (198 irreducible k-points) on 4 vCPUs (AMD EPYC), summing to 9 s.", "Together these used 23 vCPU-minutes."]}}